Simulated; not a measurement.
{"formula": "Au3Zn4", "space_group": "Immm", "property": "relaxed structure and formation energy", "method": {"name": "r²SCAN", "program": "our DFT code", "known_error": "On alloys and other crystals with few anions or none in our tests, it missed measured formation enthalpies by 0.05 eV per atom and volumes by 1.5% on average. Its competing phases and elements may have used one too. Put on one zero, their energies agreed within 0.13 meV per atom in nine of ten, but about one magnetic run in fifty ended in another state."}, "notes": ["A learned potential took the relaxation's first steps, and DFT finished it. No distortion of lower symmetry was looked for, except any that an order of spins or orbitals brings, so the crystal may be unstable against one.", "The values with spin–orbit coupling rest on a further run, with no atom moved. All the others leave it out. In our tests on six compounds, our DFT code and VASP differed by 0.01 eV per atom on average in the coupling's effect on the formation energy.", "The hull is built from a list of measured and predicted phases of these elements, in the same method. Most of those were relaxed by a learned potential and then loosely by DFT, which in a few left the potential's cell as it was.", "In our tests the cohesive energies of 22 transition metals missed by 0.4 eV per atom on average, and a compound carries its elements' errors in proportion.", "The states at the Fermi level are averaged over about 0.1 eV.", "A label such as Au1 counts that element's sites, in the structure's order.", "The formation energy is relative to fcc Au and hcp Zn.", "Our list of phases has no other structure of this formula, so none was compared."], "values": {"formation_energy_eV_per_atom": -0.2, "energy_above_hull_meV_per_atom": 17, "cohesive_energy_eV_per_atom": 2.51, "band_gap_eV": 0.0, "states_at_fermi_level_per_eV_per_atom": 0.24, "unenhanced_sommerfeld_coefficient_mJ_per_K2_per_mol_of_atoms": 0.57, "density_g_per_cm3": 13.04, "volume_Å3_per_atom": 15.5, "magnetic_order": "none", "formation_energy_with_spin_orbit_eV_per_atom": -0.211, "band_gap_with_spin_orbit_eV": 0.0, "states_at_fermi_level_with_spin_orbit_per_eV_per_atom": 0.25, "dimensions_of_bonding": 3, "is_polar": false, "nearest_neighbours_Å": {"Au–Zn": 2.7}, "neighbours": {"Au1": "8 Zn at 2.75 Å and 4 Au (2 at 2.90 and 2 at 3.21 Å)", "Au2": "9 Zn (5 at 2.70 and 4 at 2.78 Å) and 3 Au (1 at 2.90 and 2 at 3.21 Å)", "Zn1": "5 Au at 2.70 Å and 5 Zn (4 at 2.73 and 1 at 2.80 Å)", "Zn2": "8 Au (4 at 2.75 and 4 at 2.78 Å) and 4 Zn (1 at 2.80, 1 at 2.84 and 2 at 3.21 Å)"}, "lowest_mixture_of_other_formulas": [{"formula": "AuZn", "space_group": "P2_13", "share_of_atoms": 0.714, "formation_energy_eV_per_atom": -0.232, "structure_is_by_analogy": true}, {"formula": "AuZn3", "space_group": "Pm-3n", "share_of_atoms": 0.286, "formation_energy_eV_per_atom": -0.18, "structure_is_from": "the Materials Project"}], "energy_above_that_mixture_meV_per_atom": 17}, "structure": {"cell": {"a": 3.21, "b": 3.439, "c": 19.661}, "sites": [["Au", "2a", 0, 0, 0], ["Au", "4i", 0, 0, 0.1477], ["Zn", "4i", 0, 0, 0.2852], ["Zn", "4i", 0, 0, 0.4279]], "relaxed_in": "r²SCAN", "before_relaxation": {"source": "a calculated one from the Alexandria database", "space_group": "Immm", "cell": {"a": 3.31, "b": 3.449, "c": 19.818}, "sites": [["Au", "2a", 0, 0, 0], ["Au", "4i", 0, 0, 0.1476], ["Zn", "4i", 0, 0, 0.2851], ["Zn", "4i", 0, 0, 0.4277]]}}, "notes_on_the_results": {"notes": ["The AuZn in the mixture lies 10 meV per atom below a measured form, which is in space group Pm-3m (COD 1510322).", "The relaxed crystal is itself among the listed phases, one from Alexandria.", "No lower state came from starting with parallel spins."]}, "run_times": {"relaxation_and_ground_state": ["The learned potential PET-MAD, first guess at the structure, which DFT may not use (7 atoms): 14 s on 4 vCPUs (AMD EPYC).", "Our DFT code, r²SCAN single point, 4 runs (7 atoms): from 7 s (288 k-points, light settings) to 12 s (288 k-points, spin-polarised, light settings) on 4 vCPUs (AMD EPYC), summing to 39 s.", "Our DFT code, r²SCAN relaxation, 2 runs (7 atoms): 33 s (432 k-points, 14 steps) and 43 s (880 k-points, 17 steps) on 16 vCPUs (AMD EPYC).", "Our DFT code, r²SCAN single point with band energies (7 atoms, 392 k-points, bands at 335 k-points): 9 s on 16 vCPUs (AMD EPYC).", "Our DFT code, r²SCAN single point with density of states (7 atoms, 243 k-points, 1,944-point k-mesh for the density of states): 10 s on 16 vCPUs (AMD EPYC).", "Our DFT code, r²SCAN+SOC single point with density of states (7 atoms, 243 k-points, 1,944-point k-mesh for the density of states): 34 s on 16 vCPUs (AMD EPYC).", "Together these used 38 vCPU-minutes."]}}